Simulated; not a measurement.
{"formula": "VO2Te", "space_group": "C2/m", "property": "orbital make-up of the electronic states", "method": {"name": "r²SCAN+U (U = 1 eV on V), with Löwdin's projections of the states", "program": "our DFT code", "known_error": "In our tests on eleven compounds of Cr to Ni, VASP's U, which acts on other orbitals than our DFT code's, gave the d states 1 to 9 points more of the valence edge, in one made the lowest empty state another band's, and moved the d states' centre up by up to 0.4 eV and the anion's p down by up to 0.6 in the five where those were compared, while another choice of orbitals often changes a share by 10 to 60% of itself."}, "notes": ["Our DFT code projects the states on free atoms' orbitals, made orthogonal by Löwdin's method, and our own script averages over energy, so counts and shares are approximate.", "A shell's centre is the mean energy of the middle 80% of its filled states, over all its element's atoms, and its marks are the means around their 10% and 90% points. Its count includes its share of the bonds, so a formally empty shell has one too.", "What a shell has below the lowest energy that is counted, as in the 2s bands of N, O and F, is left out, so its count can be short.", "Energies are from the Fermi level, and states are counted down to −12 eV, or −17 for Te 5s. A shell may have gaps between its marks, so its centre is a mean and needn't be a level. Weight in a distant band can pull a mark far out, and the centre too.", "The U lowers the filled states of the shell that it acts on and raises the empty ones, so these figures depend on its size.", "Densities of states are of both spins, and are converged to about 5%, except beside narrow peaks and in dips. Those at the Fermi level are averaged over about 0.1 eV, so beside a steep edge they take in its tail.", "The rest of the states lies in shells that aren't named, such as most elements' outer s, or in no orbital, as between the atoms. Most metals' empty p shells aren't projected on, so their neighbours' counts and shares take in part of that weight.", "These states are calculated without spin–orbit coupling, which would split Te 5p.", "The remaining notes are on the crystal's structure and ground state.", "r²SCAN+U can choose the wrong magnetic order, or give one to a crystal that really has none.", "With a U, an order of the d orbitals can distort a crystal far more than it really does."], "caution": "The crystal's structure or ground state is in some doubt; see the notes after the results.", "values": {"filled_shells": {"V 3d": {"electrons_per_atom": 3.2, "centre_eV": -2.44, "lower_mark_eV": -6.2, "upper_mark_eV": -0.6}, "O 2p": {"electrons_per_atom": 5.0, "centre_eV": -5.21, "lower_mark_eV": -7.2, "upper_mark_eV": -3.3}, "Te 5s": {"electrons_per_atom": 1.8, "centre_eV": -11.3, "lower_mark_eV": -13.9, "upper_mark_eV": -3.4}, "Te 5p": {"electrons_per_atom": 3.1, "centre_eV": -4.35, "lower_mark_eV": -7.5, "upper_mark_eV": -0.7}}, "states_at_the_fermi_level_per_eV_per_atom": 0.31, "mean_states_per_eV_per_atom_in_ranges_from_the_fermi_level": {"−1.5 to 0 eV": 0.49, "−0.3 to 0 eV": 0.29, "0 to 0.3 eV": 0.37, "0 to 1.5 eV": 0.32}, "shares_at_the_fermi_level_percent": {"Te 5p": 44, "V 3d": 42, "O 2p": 9, "Te 5s": 2, "the rest": 3}, "states_at_the_fermi_level_per_eV_per_atom_of_its_element": {"V 3d": 0.51, "O 2p": 0.055, "Te 5s": 0.023, "Te 5p": 0.54}}, "structure": {"cell": {"a": 5.717, "b": 3.081, "c": 6.745, "beta": 108.87}, "sites": [["V", "2a", 0, 0, 0], ["O", "4i", 0.3922, 0, 0.1564], ["Te", "2d", 0, 0.5, 0.5]], "relaxed_in": "r²SCAN+U (U = 1 eV on V)", "starting_structure": "a calculated one from the Alexandria database"}, "ground_state": {"method": "r²SCAN+U", "program": "our DFT code", "energy_above_hull_meV_per_atom": 334, "magnetic_order": "ferromagnetic", "kind_of_order_is_decided_in_this_method": false}, "notes_on_the_results": {"notes": ["Within 1.5 eV of the Fermi level the density of states, per eV and atom and averaged over about 0.1 eV, is highest (1.08) at −1.05 eV. It stays above half of that from −1.48 to −0.88 eV. Within 1.5 eV of the Fermi level it is lowest (0.20) at +0.75 eV.", "The remaining notes are on the crystal's structure and ground state.", "The crystal's relaxation began in space group R-3m with 4 atoms in the primitive cell, and didn't keep that symmetry.", "The magnetic order is undecided, since the lowest states are too close to rank with confidence.", "The electrons with a U may settle in several states, and this is the lowest that a search found in this cell.", "The crystal comes out as a metal with its U, which suits insulators: a U favours moments, and an order of charges or orbitals that would open a gap can be missed."]}, "run_times": {"this_property": ["Our DFT code, r²SCAN+U single point with density of states (4 atoms, 13×13×13 k-mesh, 24×24×24 k-mesh for the density of states, spin-polarised): 76 s on 16 vCPUs (AMD EPYC)."]}}